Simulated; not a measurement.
{"formula": "Pt3AlB", "space_group": "R-3c", "property": "Bader charges", "method": {"name": "r²SCAN, with Bader's analysis of the density", "program": "our DFT code", "known_error": "In our tests on over 100 crystals, our DFT code's and VASP's mean charges of an element differed by 0.01 e in the median, and by about 0.3 e at most, in perchlorates, where our DFT code's match a calculation with all the electrons."}, "notes": ["A Bader charge is not an oxidation state: in a salt it's usually smaller, and in an alloy it also counts how the atoms share the space.", "Our own script averages the atoms' charges, and gives any maximum of the density on a bond between two like atoms of a non-metal or metalloid to those atoms.", "Electrons between the atoms, as in an electride, count as an atom's unless the density has a maximum there.", "The values leave out spin–orbit coupling."], "values": {"mean_charges_e": {"Pt": -0.82, "Al": 2.17, "B": 0.29}, "mean_basin_volumes_Å3": {"Pt": 18.9, "Al": 5.0, "B": 6.4}}, "structure": {"cell": {"a": 6.412, "c": 11.482}, "sites": [["Pt", "18e", 0.3851, 0, 0.25], ["Al", "6a", 0, 0, 0.25], ["B", "6b", 0, 0, 0]], "relaxed_in": "r²SCAN", "starting_structure": "a calculated one from the Open Quantum Materials Database"}, "ground_state": {"method": "r²SCAN", "program": "our DFT code", "energy_above_hull_meV_per_atom": 6, "magnetic_order": "none"}, "notes_on_the_results": {"notes": ["The remaining notes are on the crystal's structure and ground state.", "The crystal's relaxation began in space group R-3 with 10 atoms in the primitive cell, and ended within 0.03 Å of the higher symmetry of space group R-3c."]}, "run_times": {"this_property": ["Our DFT code, r²SCAN single point with Bader charges (10 atoms, 640 k-points): 35 s on 4 vCPUs (AMD EPYC)."]}}